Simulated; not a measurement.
{"film": "amorphous In–Ga–Zn oxide (In:Ga:Zn = 3:1:2)", "defect": "an oxygen vacancy", "method": "Plane-wave PAW DFT in VASP 6.6.1, with the potentials In_d, Ga_d_GW, Zn, O and H, at 450 eV, in a periodic amorphous cell of about 72 metal atoms, made self-consistent at the one k-point (¼, ¼, ¼). Each run begins with a rough one in PBEsol, which in a charged cell gives a BRMIX warning, as it starts from neutral atoms. Every run is a single point at a structure that r²SCAN relaxed in our DFT code, in a cell that a learned potential had quenched. A defect's structure is a minimum from a search about one site. It needn't be the lowest there, nor its charge the stable one. The cell has one defect for about 100 O, and a uniform background cancels any charge. Its O are matched to the perfect film's by the least movement, which also names any vacant site, and a distance from the defect is from the nearest of that site and its H. r²SCAN and LAK are meta-GGAs, and HSE06 is a screened hybrid. A quadrupole coupling, as NMR sees it, is C_Q = eQV_zz/h, where V_zz is the largest principal value in size of the electric field gradient at the nucleus, with the atoms at rest and no spin. η is that tensor's asymmetry, from 0 to 1, and near 1 the sign of C_Q means little. Q is 2.85783 for ²H, −25.58 for ¹⁷O, 772 for ¹¹⁵In, 107 for ⁷¹Ga and 122 for ⁶⁷Zn, in mb (Pyykkö, Mol. Phys. 116, 1328, 2018), the last good to 8%. The cores are frozen, so their polarisation is left out. The atoms described are any H, any hydroxyl's O, the nearest metal to any H on metal and, where electrons are trapped, the nearby metal or pair of metals whose spheres gain most s electrons in r²SCAN. Beside an H, those must also match the metals that hold the electrons in our DFT code. If that leaves no O or no metal, the most changed one is added, which is that within 4 Å whose 1s level the defect moves most, up or down. In, Ga and Zn count as bonded to O within 2.65, 2.35 and 2.5 Å, and to H within 2.45, 2.2 and 2.25, and H to O within 1.3.", "film's_making": "The film is modelled by 7 cubic, periodic and stoichiometric cells of 168 atoms, with no surface and no hydrogen of their own. A learned potential cooled each from a melt, at 10 K/ps from 1,900 to 700 K, at no pressure. 1 more of this film's cells was dropped for beginning to crystallise. r²SCAN relaxed the cells to zero pressure, though a cube keeps a shear stress of about 1 GPa, and aged them: it put a vacancy (neutral, and +2) or a proton at each O, or a hydride beside each metal atom, relaxed, undid that and relaxed again, and kept any form that was over 0.04 eV lower with no O–O or metal–metal bond. A wider search can still find lower ones. A sputtered or ALD film isn't made so, and its structure may differ.", "known_errors": "Against PySCF's r²SCAN with all electrons in 11 small molecules, the gradients at In, Ga and Zn were on average 10 to 12% too small with the usual potentials, and 2 to 4% with semicore ones, which free the next s and p shells. With either they were about 4% too small at O, and 3% too large at H. In four cells of amorphous InGaZnO₄, semicore potentials raised In's by 10%, Ga's by 9% and Zn's by 4%. No value here is corrected for that. In five defects' cells with the usual potentials, a cutoff of 600 eV or four k-points moved an element's in r²SCAN by under 1% on average. No larger cell was tried, and no second code has repeated a film.", "lab_check": "Against seven measured couplings of Zn, Ga and O in crystalline oxides and hydroxides, r²SCAN's median miss was 20%, which misses our bar of 15%, LAK's 20% and HSE06's 18%. r²SCAN's were 20 to 26% too small at three Ga, 43% at the one Zn, and up to 17% too large at three O. With semicore potentials, which we tried afterwards, its median miss was 18%. We found none at In or H, or in a film.", "series": "Quadrupole couplings: oxygen vacancies in amorphous In–Ga–Zn oxide (In:Ga:Zn = 3:1:2)", "cell": {"name": "cell 4, site 139", "atoms_with_no_defect": "In36 Ga12 Zn24 O96", "side_Å": 12.93, "film's_density_g/cm³": 6.19}, "charge": "+2", "metals_about_the_vacant_site_in_the_perfect_film": "InGaZn2", "atoms_within_4_Å_of_the_defect_or_described_below,_by_their_numbers_in_this_cell,_xyz_in_Å": "the vacant site: 0.00 0.00 0.00; O 113: 1.49 0.61 0.53; Ga 42: 1.49 0.14 -1.24; In 32: 0.93 -0.72 2.11; Zn 56: 0.14 2.12 1.15; O 118: 0.53 -1.08 -2.26; O 140: 0.39 -2.43 1.10; O 158: 0.81 1.70 -1.93; O 99: -0.23 0.85 2.65; Zn 62: -1.18 1.99 -1.79; O 81: -1.23 2.74 0.01; Zn 64: -2.89 -0.60 -0.67; O 102: -2.10 0.31 -2.25; O 105: -2.87 0.30 1.12; O 165: -2.39 -2.42 -0.62; O 117: 3.23 -0.42 -1.35; Zn 60: -0.44 -0.02 -3.56; Ga 39: 2.84 1.73 1.52; Zn 59: -2.10 0.90 2.91; In 6: -1.45 -3.39 1.05; Zn 52: -3.15 2.17 0.51; O 101: 1.61 2.94 2.12", "about_this_form": ["The film doesn't go back once this defect is undone, so its changes include a lasting rearrangement."], "nuclei": [{"nucleus": "¹⁷O of atom 113", "is": "the most changed O within 4 Å", "neighbours_(and_how_many_O_each_metal_has)": "Ga at 1.83 Å (4 O), Ga at 2.02 Å (4 O), Zn at 2.12 Å (4 O), In at 2.14 Å (5 O)", "from_the_defect_Å": 1.69, "in_the_perfect_film": "Ga at 1.88 Å (4 O), Zn at 1.94 Å (4 O), Ga at 2.07 Å (5 O)", "moved_from_there_Å": 1.68, "in_the_perfect_film_in_r²SCAN": {"C_Q_MHz": 4.1, "η": 0.63}, "C_Q_MHz": {"r²SCAN": -2.66, "LAK": -2.61, "HSE06": -2.69}, "η": {"r²SCAN": 0.84, "LAK": 0.76, "HSE06": 0.92}}, {"nucleus": "⁶⁷Zn of atom 60", "is": "the most changed metal within 4 Å", "neighbours": "O at 1.94, 1.98, 1.99 and 2.14 Å; nearest metal Zn at 2.78 Å", "from_the_defect_Å": 3.58, "in_the_perfect_film": "O at 1.91, 1.96, 1.99 and 2.09 Å; nearest metal Zn at 2.80 Å", "moved_from_there_Å": 0.12, "in_the_perfect_film_in_r²SCAN": {"C_Q_MHz": 23.0, "η": 0.99}, "C_Q_MHz": {"r²SCAN": 24.1, "LAK": 24.5, "HSE06": 24.3}, "η": {"r²SCAN": 0.94, "LAK": 0.93, "HSE06": 0.98}}], "other_atoms_within_4_Å": {"columns": "the atom (and its neighbours), its distance from the defect in Å, C_Q in MHz in the perfect film in r²SCAN, the same here in r²SCAN, LAK and HSE06, and η here in r²SCAN", "rows": ["Ga 42 (4 O) 1.94 -14.2 26.8 26.6 27.5 0.12", "In 32 (5 O) 2.41 311 -280 -277 -298 0.88", "Zn 56 (4 O) 2.42 24.5 -26.8 -27.1 -28.1 0.92", "O 118 (Ga2Zn) 2.56 2.40 3.27 3.03 3.38 0.69", "O 140 (In2Zn, was In3Zn) 2.69 3.22 -4.01 -3.64 -4.32 0.79", "O 158 (Ga2Zn, was InGa2Zn) 2.70 4.27 5.22 4.92 5.38 0.23", "O 99 (InZn3) 2.80 -1.83 -2.63 -2.51 -2.76 0.49", "Zn 62 (4 O) 2.92 12.9 15.2 15.3 15.5 0.42", "O 81 (GaZn3) 3.00 3.18 3.64 3.51 3.69 0.61", "Zn 64 (4 O) 3.03 -19.2 24.6 25.2 25.2 0.41", "O 102 (InZn3) 3.09 3.37 4.75 4.50 4.89 0.07", "O 105 (InZn3) 3.10 -2.63 -3.47 -3.34 -3.60 0.83", "O 165 (InZn2) 3.45 3.06 4.33 3.91 4.55 0.24", "O 117 (In2Ga) 3.52 6.13 5.22 4.91 5.41 0.29", "Ga 39 (4 O) 3.65 9.8 29.2 29.3 30.5 0.92", "Zn 59 (4 O) 3.70 14.9 17.0 17.1 17.2 0.62", "In 6 (6 O) 3.84 -306 -356 -354 -375 0.72", "Zn 52 (4 O) 3.86 -22.4 -21.3 -21.7 -22.2 0.93", "O 101 (GaZn2, was InGaZn) 3.96 5.43 3.39 3.27 3.45 0.61"]}, "run_times": ["r²SCAN ground state, with core levels and field gradients, in VASP, 2 runs (167 to 168 atoms): 945 to 1,009 s each on 16 vCPUs (Intel Xeon).", "LAK ground state, with core levels and field gradients, in VASP (167 atoms): 1,158 s on 16 vCPUs (Intel Xeon).", "HSE06 ground state, with core levels and field gradients, in VASP (167 atoms): 2,451 s on 16 vCPUs (Intel Xeon)."]}